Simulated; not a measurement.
{"series": "As on O's site in different crystals, at a charge of +5, as a scatterer of heat", "what_changes": "the host, in order of its own conductivity", "about": "These values are gathered from the members' own records, and the series may have further members that aren't given here. A pair of members is compared in the methods that have both. The methods disagree on it if two put it in opposite orders, each by more than any stated margin, and it's otherwise too close to tell if one is within that margin. Signs are counted likewise. A percentage is null where the mean size is within the margin. Agreement between methods doesn't show that they're right.", "quantities": [{"quantity": "the thermal resistivity that 1e20 defects per cm³ add at 300 K, in m K/kW", "methods_and_checks": ["Each value is from VASP's force constants in that method, our T-matrix for one defect, and phono3py's Boltzmann equation, with our own sum over the three lowest branches. HSE06 and PBEsol take part of their force constants from r²SCAN, so the three aren't independent. Scattering by free carriers is left out, and for dopants that give them the measured added resistivity is typically four times r²SCAN's. For other impurities r²SCAN's is typically off by a factor of 1.6, either way. Both missed our pass mark of 1.5. Defects nearly always lower the conductivity, so the tally of signs says little here."], "members": [{"member": "monoclinic ZrO2", "note": "It's at 4e (0.4302, 0.1654, 0.6567). In r²SCAN the guest has moved 1.8 Å off the site of the O that it replaces, so it isn't a plain substitution, and is more like an interstitial beside a vacancy.", "r²SCAN": 49.6, "HSE06": 47.2, "PBEsol": 50.5}, {"member": "monoclinic HfO2", "note": "It's at 4e (0.4295, 0.1655, 0.6568). In r²SCAN the guest has moved 1.9 Å off the site of the O that it replaces, so it isn't a plain substitution, and is more like an interstitial beside a vacancy.", "r²SCAN": 44.0, "HSE06": 43.0, "PBEsol": 44.5}, {"member": "α-Ga2O3", "note": "It's rough in every method, for a reason that its own record gives. In r²SCAN the guest has moved 1.1 Å off the site of the O that it replaces, so it isn't a plain substitution, and is more like an interstitial beside a vacancy.", "r²SCAN": 53.4, "HSE06": 57.7, "PBEsol": 56.9}, {"member": "Al2O3", "note": "It's rough in HSE06 and PBEsol, for a reason that its own record gives. In r²SCAN the guest has moved 1.1 Å off the site of the O that it replaces, so it isn't a plain substitution, and is more like an interstitial beside a vacancy.", "r²SCAN": 23.0, "HSE06": 23.7, "PBEsol": 24.6}, {"member": "SnO2", "note": "In r²SCAN the guest has moved 1.5 Å off the site of the O that it replaces, so it isn't a plain substitution, and is more like an interstitial beside a vacancy.", "r²SCAN": 29.5}], "agreement": {"all methods": {"on_each_member's_sign": {"agree": 4, "disagree": 0}, "on_each_pair's_order": {"agree": 6, "disagree": 0}}, "HSE06 against r²SCAN": {"on_each_member's_sign": {"agree": 4, "disagree": 0}, "on_each_pair's_order": {"agree": 6, "disagree": 0}, "mean_difference": 0.4, "mean_absolute_difference_as_percent_of_the_mean_size": 4.9, "mean_absolute_difference_in_changes_between_members_as_percent_of_their_mean_size": 22.5}, "PBEsol against r²SCAN": {"on_each_member's_sign": {"agree": 4, "disagree": 0}, "on_each_pair's_order": {"agree": 6, "disagree": 0}, "mean_difference": 1.62, "mean_absolute_difference_as_percent_of_the_mean_size": 3.8, "mean_absolute_difference_in_changes_between_members_as_percent_of_their_mean_size": 10.0}}}, {"quantity": "the fall in the conductivity, as a mean over directions, at 300 K with 1e20 defects per cm³, in per cent", "methods_and_checks": ["Each value is from VASP's force constants in that method, our T-matrix for one defect, and phono3py's Boltzmann equation, with our own sum over the three lowest branches. HSE06 and PBEsol take part of their force constants from r²SCAN, so the three aren't independent. Scattering by free carriers is left out, and for dopants that give them the measured added resistivity is typically four times r²SCAN's. For other impurities r²SCAN's is typically off by a factor of 1.6, either way. Both missed our pass mark of 1.5. Defects nearly always lower the conductivity, so the tally of signs says little here."], "members": [{"member": "monoclinic ZrO2", "note": "It's at 4e (0.4302, 0.1654, 0.6567). In r²SCAN the guest has moved 1.8 Å off the site of the O that it replaces, so it isn't a plain substitution, and is more like an interstitial beside a vacancy.", "r²SCAN": 35.0, "HSE06": 33.5, "PBEsol": 35.4}, {"member": "monoclinic HfO2", "note": "It's at 4e (0.4295, 0.1655, 0.6568). In r²SCAN the guest has moved 1.9 Å off the site of the O that it replaces, so it isn't a plain substitution, and is more like an interstitial beside a vacancy.", "r²SCAN": 36.5, "HSE06": 35.9, "PBEsol": 37.0}, {"member": "α-Ga2O3", "note": "It's rough in every method, for a reason that its own record gives. In r²SCAN the guest has moved 1.1 Å off the site of the O that it replaces, so it isn't a plain substitution, and is more like an interstitial beside a vacancy.", "r²SCAN": 46.4, "HSE06": 45.6, "PBEsol": 46.2}, {"member": "Al2O3", "note": "It's rough in HSE06 and PBEsol, for a reason that its own record gives. In r²SCAN the guest has moved 1.1 Å off the site of the O that it replaces, so it isn't a plain substitution, and is more like an interstitial beside a vacancy.", "r²SCAN": 47.2, "HSE06": 46.5, "PBEsol": 46.9}, {"member": "SnO2", "note": "In r²SCAN the guest has moved 1.5 Å off the site of the O that it replaces, so it isn't a plain substitution, and is more like an interstitial beside a vacancy.", "r²SCAN": 58.3}], "agreement": {"margin": 1.0, "all methods": {"on_each_member's_sign": {"agree": 4, "disagree": 0}, "on_each_pair's_order": {"agree": 5, "disagree": 0, "too_close_to_tell": 1}}, "HSE06 against r²SCAN": {"on_each_member's_sign": {"agree": 4, "disagree": 0}, "on_each_pair's_order": {"agree": 5, "disagree": 0, "too_close_to_tell": 1}, "mean_difference": -0.9, "mean_absolute_difference_as_percent_of_the_mean_size": 2.2, "mean_absolute_difference_in_changes_between_members_as_percent_of_their_mean_size": 6.0}, "PBEsol against r²SCAN": {"on_each_member's_sign": {"agree": 4, "disagree": 0}, "on_each_pair's_order": {"agree": 5, "disagree": 0, "too_close_to_tell": 1}, "mean_difference": 0.1, "mean_absolute_difference_as_percent_of_the_mean_size": 0.8, "mean_absolute_difference_in_changes_between_members_as_percent_of_their_mean_size": 6.5}}}, {"quantity": "the guest's mean stiffness against being moved alone, as a change in per cent from that of the atom that it replaces", "methods_and_checks": ["Each value is from VASP's force constants in that method, our T-matrix for one defect, and phono3py's Boltzmann equation, with our own sum over the three lowest branches. HSE06 and PBEsol take part of their force constants from r²SCAN, so the three aren't independent. Scattering by free carriers is left out, and for dopants that give them the measured added resistivity is typically four times r²SCAN's. For other impurities r²SCAN's is typically off by a factor of 1.6, either way. Both missed our pass mark of 1.5."], "members": [{"member": "monoclinic ZrO2", "note": "It's at 4e (0.4302, 0.1654, 0.6567). In r²SCAN the guest has moved 1.8 Å off the site of the O that it replaces, so it isn't a plain substitution, and is more like an interstitial beside a vacancy.", "r²SCAN": 91.0, "HSE06": 97.0, "PBEsol": 80.0}, {"member": "monoclinic HfO2", "note": "It's at 4e (0.4295, 0.1655, 0.6568). In r²SCAN the guest has moved 1.9 Å off the site of the O that it replaces, so it isn't a plain substitution, and is more like an interstitial beside a vacancy.", "r²SCAN": 66.0, "HSE06": 72.0, "PBEsol": 54.0}, {"member": "α-Ga2O3", "note": "It's rough in every method, for a reason that its own record gives. In r²SCAN the guest has moved 1.1 Å off the site of the O that it replaces, so it isn't a plain substitution, and is more like an interstitial beside a vacancy.", "r²SCAN": 51.0, "HSE06": 61.0, "PBEsol": 48.0}, {"member": "Al2O3", "note": "It's rough in HSE06 and PBEsol, for a reason that its own record gives. In r²SCAN the guest has moved 1.1 Å off the site of the O that it replaces, so it isn't a plain substitution, and is more like an interstitial beside a vacancy.", "r²SCAN": 35.0, "HSE06": 40.0, "PBEsol": 32.0}, {"member": "SnO2", "note": "In r²SCAN the guest has moved 1.5 Å off the site of the O that it replaces, so it isn't a plain substitution, and is more like an interstitial beside a vacancy.", "r²SCAN": 63.0}], "agreement": {"margin": 2.0, "all methods": {"on_each_member's_sign": {"agree": 4, "disagree": 0}, "on_each_pair's_order": {"agree": 6, "disagree": 0}}, "HSE06 against r²SCAN": {"on_each_member's_sign": {"agree": 4, "disagree": 0}, "on_each_pair's_order": {"agree": 6, "disagree": 0}, "mean_difference": 6.75, "mean_absolute_difference_as_percent_of_the_mean_size": 11.1, "mean_absolute_difference_in_changes_between_members_as_percent_of_their_mean_size": 8.2}, "PBEsol against r²SCAN": {"on_each_member's_sign": {"agree": 4, "disagree": 0}, "on_each_pair's_order": {"agree": 6, "disagree": 0}, "mean_difference": -7.25, "mean_absolute_difference_as_percent_of_the_mean_size": 11.9, "mean_absolute_difference_in_changes_between_members_as_percent_of_their_mean_size": 19.1}}}]}